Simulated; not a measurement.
{"formula": "La2ScMg5", "space_group": "I4/mmm", "property": "magnetic ground state among collinear orders", "method": {"name": "r²SCAN", "program": "dft", "known_error": "On metals with no moment on V to Ni or in an f shell in our tests, it told rightly whether a magnet has a net moment or is an antiferromagnet in 4 of 7, gave moments to 7 of 18 that have no magnetic order, and made weak magnets' moments several times too large. Its competing phases and elements may have used any of our builds. Put on one zero, their energies agreed within 0.13 meV per atom in nine of ten, but about one magnetic run in fifty ended in another state."}, "notes": ["The moments are spins alone, and a site's is that within a sphere whose radius is about 0.4 of its atom's shortest bond."], "caution": "Some of these results are doubtful; see the notes after them.", "structure": {"cell": {"a": 5.083, "c": 16.622}, "sites": [["La", "4e", 0, 0, 0.2586], ["Sc", "2a", 0, 0, 0], ["Mg", "2b", 0, 0, 0.5], ["Mg", "8g", 0, 0.5, 0.1068]], "relaxed_in": "r²SCAN", "starting_structure": "a calculated one from the Alexandria database"}, "values": {"magnetic_order": "ferromagnetic", "kind_of_order_is_decided_in_this_method": false, "net_moment_μB_per_formula_unit": 0.74, "magnetisation_T": 0.04, "site_moments_μB": {"La": 0.15, "Sc": 0.07}, "spin_polarisation_at_fermi_level_percent": -8, "list_of_orders": [{"order": "parallel spins", "energy_meV_per_magnetic_atom": 0}, {"order": "no moments", "energy_meV_per_magnetic_atom": 0.2}]}, "ground_state": {"method": "r²SCAN", "program": "dft", "energy_above_hull_meV_per_atom": 69}, "notes_on_the_results": {"notes": ["By their coarse meshes of k-points, the list's energies can be several meV off.", "The polarisation is averaged over about 0.1 eV, and is negative since it favours the minority spin.", "The magnetic order is undecided, since a rougher run with opposed spins, which are slight within the atomic spheres, ended near or below parallel spins and wasn't followed up. The values are for the lowest of the other states. DFT often gives a metal weak moments that the real one lacks, so this one's may not be real.", "No state is clearly lower than this one, of those found from seven collinear starts. The list's distances and energies, per La, are from rougher runs with fewer k-points, on the structure relaxed from parallel spins. With the full k-points, and relaxed only where that promised a gain, the best other state lies 5.2 meV per La higher. One rougher run, whose opposed spins are slight within the atomic spheres, ended 1.0 meV per La above parallel spins, and isn't counted among the other states. So parallel spins may lead by less or not at all."]}}